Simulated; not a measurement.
{"formula": "Ba4RhPd", "space_group": "P2_1/c", "property": "relaxed structure and formation energy", "method": {"name": "r²SCAN", "program": "dft", "known_error": "On alloys and other crystals with few anions or none in our tests, it missed measured formation enthalpies by 0.05 eV per atom and volumes by 1.5% on average. Its competing phases and elements may have used any of our builds. Put on one zero, their energies agreed within 0.13 meV per atom in nine of ten, but about one magnetic run in fifty ended in another state."}, "notes": ["The hull is built from a list of measured and predicted phases of these elements, in the same method. Most of those were relaxed by a learned potential and then loosely by DFT, which in a few left the potential's cell as it was.", "In our tests the cohesive energies of 22 transition metals missed by 0.4 eV per atom on average, and a compound carries its elements' errors in proportion.", "The states at the Fermi level are averaged over about 0.1 eV.", "A label such as Ba1 counts that element's sites, in the structure's order.", "The formation energy is relative to bcc Ba, fcc Rh and fcc Pd (ferromagnetic in r²SCAN, unlike the real metal; the moments lower that metal by about 10 meV per Pd atom).", "Our list of phases has no other structure of this formula, so none was compared."], "caution": "Some of these results are doubtful; see the notes after them.", "structure": {"cell": {"a": 8.762, "b": 7.459, "c": 8.785, "beta": 116.24}, "sites": [["Ba", "4e", 0.1446, 0.2117, 0.3395], ["Ba", "4e", 0.34, 0.6925, 0.6427], ["Rh", "2a", 0, 0, 0], ["Pd", "2d", 0.5, 0, 0.5]], "relaxed_in": "r²SCAN", "before_relaxation": {"source": "a calculated one from the Alexandria database", "space_group": "P2_1/c", "cell": {"a": 8.875, "b": 7.435, "c": 8.884, "beta": 116.54}, "sites": [["Ba", "4e", 0.1567, 0.2339, 0.3285], ["Ba", "4e", 0.3297, 0.7168, 0.6544], ["Rh", "2a", 0, 0, 0], ["Pd", "2d", 0.5, 0, 0.5]]}}, "values": {"formation_energy_eV_per_atom": -0.323, "energy_above_hull_meV_per_atom": 22, "cohesive_energy_eV_per_atom": 3.27, "band_gap_eV": 0.0, "states_at_fermi_level_per_eV_per_atom": 0.74, "unenhanced_sommerfeld_coefficient_mJ_per_K2_per_mol_of_atoms": 1.75, "density_g_per_cm3": 4.89, "volume_Å3_per_atom": 42.91, "magnetic_order": "ferromagnetic", "kind_of_order_is_decided_in_this_method": false, "net_moment_μB_per_formula_unit": 0.6, "dimensions_of_bonding": 3, "is_polar": false, "nearest_neighbours_Å": {"Ba–Rh": 3.03, "Ba–Pd": 3.16}, "neighbours": {"Ba1": "2 Rh at 3.11 and 3.13 Å and 1 Pd at 3.21 Å", "Ba2": "1 Rh at 3.03 Å and 2 Pd at 3.16 and 3.22 Å", "Rh": "6 Ba (2 at 3.03, 2 at 3.11 and 2 at 3.13 Å) [octahedron, angles 86 to 94°]", "Pd": "6 Ba (2 at 3.16, 2 at 3.21 and 2 at 3.22 Å) [octahedron, angles 82 to 98°]"}, "lowest_mixture_of_other_formulas": [{"formula": "Ba3Rh", "space_group": "C2/m", "share_of_atoms": 0.667, "formation_energy_eV_per_atom": -0.224, "structure_is_by_analogy": true}, {"formula": "BaPd", "space_group": "P6_3/mmc", "share_of_atoms": 0.333, "formation_energy_eV_per_atom": -0.589, "structure_is_from": "the Materials Project"}], "energy_above_that_mixture_meV_per_atom": 22}, "notes_on_the_results": {"notes": ["DFT reaches this structure both by itself and after a learned potential has taken the relaxation's first steps. No distortion of lower symmetry was looked for, except any that an order of spins or orbitals brings, so the crystal may be unstable against one.", "The magnetic order is undecided, since a rougher run with opposed spins, which are slight within the atomic spheres, ended near or below parallel spins and wasn't followed up. DFT often gives a metal weak moments that the real one lacks, so this one's may not be real."]}, "run_times": {"relaxation_and_ground_state": ["The learned potential PET-MAD, first guess at the structure, which DFT may not use (12 atoms): 15 s on 4 vCPUs (AMD EPYC).", "r²SCAN single point, 3 runs (12 atoms): from 22 s (64 k-points, light settings) to 48 s (3×3×3 k-mesh, spin-polarised) on 4 vCPUs (AMD EPYC), summing to 1.7 min.", "r²SCAN single point, 6 runs (spin-polarised, light settings): from 12 s (12 atoms, 64 k-points) to 2.6 min (24 atoms, 32 k-points) on 16 vCPUs (AMD EPYC), summing to 7.0 min.", "r²SCAN relaxation, 5 runs (12 atoms): from 28 s (36 k-points, spin-polarised, 3 steps) to 98 s (100 k-points, spin-polarised, 8 steps) on 16 vCPUs (AMD EPYC), summing to 5.1 min.", "r²SCAN single point with band energies (12 atoms, 192 k-points, bands at 165 k-points, spin-polarised): 64 s on 16 vCPUs (AMD EPYC).", "Together these used 3.6 vCPU-hours."]}}